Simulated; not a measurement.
{"formula": "RuSi4P4", "space_group": "P1", "property": "dielectric response", "method": {"name": "r²SCAN perturbation theory, at 0 K", "program": "dft"}, "notes": ["The indices and the reflectance, at normal incidence, hold well below the gap and above the vibrations, and the polarisability is by Clausius and Mossotti's relation. A single permittivity is a mean over directions, and the single index and the reflectance follow from the mean electronic permittivity. The principal indices are listed lowest first, and the birefringence is their spread.", "Tensors have x along a and y in the plane of a and b, and a Born tensor is that of the atom at its site's listed position, with a row for each direction of the field. An element's sites are numbered in the structure's order.", "The listed frequencies are harmonic, at Γ and transverse, with each degenerate set given once. Stability away from Γ wasn't calculated.", "The static permittivity is for a cell that keeps its shape, so it leaves out any part from a piezoelectric strain.", "The remaining notes are on the crystal's structure and ground state.", "The gap in r²SCAN is typically 20 to 30% too narrow, by our tests."], "caution": "Some of these results are doubtful; see the notes after them.", "values": {"static_permittivity": 16.4, "electronic_permittivity": 13.5, "ionic_permittivity": 2.96, "refractive_index": 3.67, "principal_refractive_indices": [3.62, 3.664, 3.721], "birefringence": 0.101, "reflectance_below_the_gap": 0.327, "electronic_polarisability_Å3_per_formula_unit": 29.1, "static_permittivity_tensor": [[16.8, -0.6, -0.9], [-0.6, 15.8, 0.2], [-0.9, 0.2, 16.7]], "electronic_permittivity_tensor": [[13.5, 0, -0.4], [0, 13.4, 0.1], [-0.4, 0.1, 13.5]], "born_charges_e": [{"site": "Ru", "mean": -5.39, "tensor": [[-5.85, 0.9, 0.58], [0.77, -4.6, -0.15], [0.36, 0.02, -5.73]]}, {"site": "Si1", "mean": 1.69, "tensor": [[1.53, -0.27, -0.07], [-0.19, 1.78, 0.09], [-0.33, 0.41, 1.76]]}, {"site": "Si2", "mean": 2.34, "tensor": [[2.3, -0.07, -0.38], [0.05, 2.33, 0.11], [-0.15, 0.03, 2.38]]}, {"site": "Si3", "mean": 2.31, "tensor": [[2.43, 0.06, 0.29], [0, 2.28, -0.33], [0.09, -0.37, 2.22]]}, {"site": "Si4", "mean": 2.26, "tensor": [[2.5, -0.02, -0.22], [-0.15, 1.85, 0.2], [0.09, 0.12, 2.42]]}, {"site": "P1", "mean": -0.53, "tensor": [[-0.46, -0.2, 0.35], [-0.21, -0.74, -0.01], [0.37, -0.39, -0.39]]}, {"site": "P2", "mean": -0.56, "tensor": [[-0.57, -0.04, -0.38], [0.05, -0.69, -0.25], [-0.23, -0.14, -0.42]]}, {"site": "P3", "mean": -0.44, "tensor": [[-0.23, -0.35, -0.23], [-0.41, -0.6, 0.31], [-0.18, 0.17, -0.49]]}, {"site": "P4", "mean": -1.67, "tensor": [[-1.66, -0.01, 0.06], [0.09, -1.6, 0.03], [-0.01, 0.15, -1.76]]}], "infrared_active_frequencies_cm-1": [202, 211, 225, 228, 230, 247, 256, 267, 289, 297, 308, 357, 383, 409, 412, 427, 434, 440, 454, 465, 483, 491, 510, 524], "permittivity_that_each_adds": [0.2, 0.25, 0.01, 0.04, 0.26, 0.24, 0.06, 0.3, 0.18, 0.1, 0.2, 0.0, 0.11, 0.07, 0.02, 0.07, 0.05, 0.04, 0.12, 0.07, 0.12, 0.18, 0.11, 0.15], "other_optical_frequencies_cm-1": [], "highest_polar_longitudinal_frequency_cm-1": 534}, "structure": {"cell": {"a": 4.952, "b": 5.652, "c": 6.181, "alpha": 85.5, "beta": 68.24, "gamma": 70.65}, "sites": [["Ru", "1a", 0, 0, 0], ["Si", "1a", 0.2375, 0.3455, 0.4333], ["Si", "1a", 0.3599, 0.5967, 0.8812], ["Si", "1a", 0.6713, 0.777, 0.2267], ["Si", "1a", 0.845, 0.974, 0.6902], ["P", "1a", 0.1609, 0.0181, 0.3199], ["P", "1a", 0.3425, 0.2297, 0.7592], ["P", "1a", 0.6209, 0.4132, 0.1237], ["P", "1a", 0.7677, 0.6447, 0.5643]], "relaxed_in": "r²SCAN", "starting_structure": "a calculated one from the Materials Project"}, "ground_state": {"method": "r²SCAN", "program": "dft", "energy_above_hull_meV_per_atom": 0, "magnetic_order": "none"}, "notes_on_the_results": {"notes": ["The k-mesh may be coarse for the vibrations. It wasn't refined further, since a small error in their forces would change the static permittivity by under 4%.", "Of the 2.96 that the ions add to the mean permittivity, 0.30 comes from the vibration at 267 cm⁻¹ (kinetic energy 43% P, 33% Si and 24% Ru), 0.26 from that at 230 cm⁻¹ (39% Ru, 35% Si and 25% P) and 0.25 from that at 211 cm⁻¹ (37% Si, 32% P and 31% Ru). The lowest vibration that adds 0.1 or more is at 202 cm⁻¹ (43% Si, 36% P and 21% Ru), and adds 0.20. The polar vibrations' mean frequency, weighted by what each adds and taken over inverse squares, is 286 cm⁻¹.", "The lowest optical vibration's kinetic energy is 43% Si, 36% P and 21% Ru, and the highest one's 53% Si and 47% P."], "on_the_method": {"known_error": "In our tests against measurements, in r²SCAN, electronic permittivities over 5, in transition metals' compounds, were typically 16% too high (12 crystals), and static ones under 20 in those compounds were 13% off (10, mostly measured at room temperature)."}}, "run_times": {"this_property": ["r²SCAN DFPT Γ-point phonons, permittivity and Born charges with their ground state (9 atoms, 120 k-points, further k-points of its own for the field's response): 59 s on 16 vCPUs (AMD EPYC)."]}}